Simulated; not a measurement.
{"formula": "KTmS2", "space_group": "R-3m", "property": "band gap", "method": {"name": "HSE06, without phonons or spin–orbit coupling", "program": "our DFT code", "known_error": "In our tests on six semiconductors with 4f electrons in the core, HSE06's gap was narrower than the measured one, mostly an edge of absorption, by 0.35 eV on average and by up to 0.6."}, "notes": ["Real 4f levels can lie within the gap, and absorb light below it.", "Coordinates of k are in the reciprocal axes of the conventional cell.", "The remaining notes are on the crystal's structure and ground state.", "Tm is calculated as trivalent, with its 4f electrons held in the core, so their moment and levels are left out. Its PAW file is pslibrary's, regenerated with an added f projector that was set by agreement with VASP."], "values": {"band_gap_eV": 3.32, "gap_type": "indirect", "valence_top_at": "Γ", "conduction_bottom_at": "zone-boundary point k = (0, 0.5, 1)", "least_direct_gap_eV": 4.18, "least_direct_gap_at": "zone-boundary point k = (0, 0.5, 1)"}, "structure": {"cell": {"a": 3.977, "c": 21.913}, "sites": [["K", "3a", 0, 0, 0], ["Tm", "3b", 0, 0, 0.5], ["S", "6c", 0, 0, 0.2333]], "relaxed_in": "r²SCAN", "starting_structure": "a measured one from the Crystallography Open Database"}, "ground_state": {"method": "r²SCAN", "program": "our DFT code", "energy_above_hull_meV_per_atom": 0, "band_gap_eV": 2.76, "magnetic_order_without_4f_moments": "none"}, "run_times": {"this_property": ["Our DFT code, HSE06 single point with band energies (4 atoms, 108 k-points, bands at 3 k-points): 21 s on 16 vCPUs (AMD EPYC)."]}}